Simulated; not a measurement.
{"formula": "BaYb2NiO5", "space_group": "Immm", "property": "refractive index and optical absorption", "method": {"name": "r²SCAN+U by independent particles, moved to HSE06's gap, without excitons, local fields, phonons or spin–orbit coupling", "program": "dft", "known_error": "We have no test on compounds of ytterbium, and in our tests on 54 other crystals with direct gaps over 1.2 eV, it missed the refractive index measured below the gap by 3% on average."}, "notes": ["Spin–orbit coupling, which is left out, splits a partly filled f shell, and may change the gap and this spectrum markedly.", "HSE06 can hold up moments and open a false gap in a compound that is really a metal, as many with one d electron or a mixed valence are.", "The onsets share the error of HSE06's gap. In our tests on 44 magnetic insulators of 3d metals, HSE06 missed the measured gap, mostly an edge of absorption, by 0.7 eV on average, and was usually too wide.", "The remaining notes are on the crystal's structure and ground state.", "A real form can lie above another if it is made at high pressure or temperature. DFT can also misrank two forms, as r²SCAN puts rutile above anatase, and hcp Co above bcc.", "r²SCAN binds trivalent Yb too weakly, by about 0.6 eV for each Yb atom beyond its usual error, and divalent YbCl₂ by 0.4, in our tests against measurement. It also puts Yb's filled 4f levels too high, which narrows the gap of a compound of divalent Yb or closes it.", "The ground state's two gaps alone don't show whether spin–orbit coupling has inverted the bands.", "Beside the open 4f shell of trivalent Ce, Eu or Yb, the gap in r²SCAN+U usually opens at the 4f levels, and was 4 to 8 times too narrow in our tests on five oxides.", "r²SCAN+U can choose the wrong magnetic order, or give one to a crystal that really has none."], "caution": "Some of these results are doubtful; see the notes after them.", "structure": {"cell": {"a": 3.748, "b": 5.689, "c": 11.19}, "sites": [["Ba", "2a", 0, 0, 0], ["Yb", "4j", 0.5, 0, 0.2968], ["Ni", "2c", 0.5, 0.5, 0], ["O", "2d", 0.5, 0, 0.5], ["O", "8l", 0, 0.2395, 0.3499]], "relaxed_in": "r²SCAN+U (U = 2.4 eV on Ni)", "starting_structure": "a measured one from the Crystallography Open Database"}, "values": {"refractive_index_at_long_wavelengths": 2.0, "electronic_permittivity": 4.01, "refractive_index_at_589_nm": 2.06, "refractive_index_at_589_nm_by_polarisation": {"along a": 2.01, "along b": 2.05, "along c": 2.11}, "birefringence_at_long_wavelengths": 0.08, "birefringence_at_589_nm": 0.105, "abbe_number": 23, "onset_of_direct_absorption_at_1_per_μm_eV": 3.62, "onset_above_band_gap_eV": 0.04, "onset_of_direct_absorption_at_10_per_μm_eV": 3.67, "direct_absorption_at_589_nm_per_μm": 0, "efficiency_of_an_ideal_solar_cell_0.5_μm_thick_by_direct_absorption_percent": 0.8}, "ground_state": {"method": "r²SCAN+U", "program": "dft", "energy_above_hull_meV_per_atom": 19, "magnetic_order": "antiferromagnetic"}, "notes_on_the_results": {"notes": ["The shift to HSE06's gap, of 3.19 eV, is probably set by d or f levels. It would then be false for the other transitions, and this spectrum far from the real one.", "Every transition is moved up by 3.19 eV, which makes the least direct gap 3.62 eV, as in HSE06. The band gap in HSE06 is 3.58 eV, and without phonons nothing is absorbed between the two.", "The transition across r²SCAN+U's least direct gap is weak: its Kane energy 2|p|²/m is 0.02 eV, as a mean over polarisations (0.00 along a, 0.06 along b and 0.00 along c). That is summed over the 2 transitions within about 0.03 eV of the lowest. No transition at that point up to 3.0 eV higher has a mean Kane energy of 1 eV. But absorption is strong just above that gap, so the transition across the least direct gap doesn't describe the edge.", "The polarisations' onsets lie close together: their spread, from where one reaches 1 per μm to where all do, is 0.06 eV.", "Up to 11 eV, the mean ε₂, smoothed, has peaks of 2.5 at 3.8 eV, 1.5 at 4.8 eV and 1.6 at 7.4 eV.", "The shift exceeds the gap that it corrects, so the strength of the absorption near the edge is uncertain. Where that absorption is strong, the index is uncertain too, even at long wavelengths. In a magnet one shift for all transitions is crude, and those within an ion's own shell, which colour many such crystals, are missing. r²SCAN+U misplaces the f levels of Yb, so the transitions from or to them are unreliable.", "The order of its spins splits polarisations that the given structure makes alike, so the spread of the onsets is unsure, and the birefringence may owe something to that order.", "The remaining notes are on the crystal's structure and ground state.", "Another structure of this formula, a measured one (COD 1006038) in space group Pnma, lies 19 meV per atom below the crystal."]}, "run_times": {"this_property": ["HSE06 single point with band energies (18 atoms, 30 k-points, bands at 5 k-points, spin-polarised): 17 min on 16 vCPUs (Intel Xeon).", "r²SCAN+U single point with independent-particle optics, 2 runs (18 atoms, 240 k-points, spin-polarised): 2.0 min (1 k-point for the optics, 61 empty bands) and 74 min (93 empty bands) on 16 vCPUs (Intel Xeon).", "Together these used 25 vCPU-hours."]}}